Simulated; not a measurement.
{"material": "amorphous Si₀.₆Sr₀.₄O₁.₆ on GaN", "family": "amorphous insulators on GaN and silicon carbide", "design": {"channel": "GaN", "host": "Si", "guest": "Sr", "share": 0.4, "nitrogen": 0}, "what": "one periodic stack of amorphous Si₀.₆Sr₀.₄O₁.₆ and GaN(0001), with two interfaces", "formula": "Ga120Sr18H18N120O81Si27", "method": "Quenched from the melt with the learned potential PET-MAD, and partly relaxed in r²SCAN with the channel's inner planes held. The barriers use this stack's line-up, HSE06 edges for the channel, and dielectric-dependent PBE0 edges for the vibrating glass. The channel is two mirrored halves, whose backs are capped with hydrogen and face each other across a gap.", "check_against_measurements": {"summary": "Barriers for holes were compared with 18 photoemission values from three groups, mostly of simple oxides on GaN. A change of insulator within one group's values was 0.63 eV off, against 1.03 eV for predicting no change, but among the metal oxides alone it was hardly better than predicting no change. Barriers for electrons failed the same check (1.6 eV off, no better than no change), and oxynitrides, the interface's own dipole and the other properties are unchecked.", "properties": {"barrier for holes": {"bar": "missed, with an error in a change of 0.63 eV, where 0.5 was allowed and predicting no change gives 1.03", "least_change_taken_as_resolved": "0.65 eV"}}, "failed": {"barrier for electrons": "an error in a change of 1.63 eV, against a bar of 0.50 and 1.60 for predicting no change"}}, "known_limit": "Against 12 measured cases on GaN and SiC, ten of this method's conduction edges were within about 0.8 eV, as often high as low. MgO's was about 3 eV too low, and that of an oxide of Al and Ti 1.5 eV too high. So a change in the barrier for electrons between insulators was no better than predicting none.", "caveats": ["By our own rule, a cell is partly crystallised if its cations' strongest Bragg peak is over half a perfect crystal's. Glassy ones have 0.15 to 0.4 of it, and some lie between.", "The hybrid's gaps of these glasses can miss those of real films by about 2 eV either way. Silica's is 9.9 eV against a measured 8.9 (Afanas'ev and Stesmans, 2000), and MgO's barriers on GaN are 2.3 eV for holes and 0.1 for electrons, against a measured 1.2 and 2.8 (Supardan and colleagues, 2019)."], "against_photoemission": "This very pair wasn't compared. In the check's SiO₂ on GaN, the barrier for holes is within 0.1 eV of the median of 2 series of measurements (whose values span 1.2 eV). This design may miss by another amount.", "quench_ps": 13.8, "partly_crystallised": false, "strongest_bragg_peak_of_the_cations": 0.154, "barriers_ev": {"electrons": 2.487, "holes": 2.076}, "r2scan_gap_at_one_k_point_ev": 1.504, "largest_force_left_ev_angstrom": 0.093, "structure_from_learned_potential": {"lattice_angstrom": [[9.567, 5.524, 0.0], [-9.567, 5.524, 0.0], [0.0, 0.0, 49.005]], "sites_fractional": [["Ga", 0.9985, 0.4999, 0.5741], ["Ga", 0.1578, 0.824, 0.5723], ["Ga", 0.0025, 0.0079, 0.5731], ["Ga", 0.1695, 0.3443, 0.5739], ["Ga", 0.3365, 0.6814, 0.5687], ["Ga", 0.3262, 0.159, 0.5737], ["Ga", 0.4957, 0.4997, 0.575], ["Ga", 0.6622, 0.8284, 0.571], ["Ga", 0.4882, 0.9842, 0.5696], ["Ga", 0.6667, 0.3446, 0.5746], ["Ga", 0.8347, 0.6777, 0.5722], ["Ga", 0.8283, 0.1675, 0.5716], ["N", 0.1618, 0.6614, 0.5583], ["N", 0.3261, 0.9938, 0.5596], ["N", 0.1694, 0.1755, 0.5603], ["N", 0.3359, 0.5096, 0.5597], ["N", 0.5076, 0.8357, 0.5549], ["N", 0.4931, 0.33, 0.5614], ["N", 0.6618, 0.6616, 0.5596], ["N", 0.8314, 0.9995, 0.5606], ["N", 0.6563, 0.1665, 0.5614], ["N", 0.8348, 0.5067, 0.5604], ["N", 0.0023, 0.8433, 0.5585], ["N", 0.998, 0.3321, 0.5595], ["Ga", 0.1651, 0.6653, 0.519], ["Ga", 0.3316, 0.9993, 0.5195], ["Ga", 0.1672, 0.1682, 0.5202], ["Ga", 0.3341, 0.5008, 0.5199], ["Ga", 0.5012, 0.8335, 0.5169], ["Ga", 0.4989, 0.3329, 0.5207], ["Ga", 0.6655, 0.6651, 0.5198], ["Ga", 0.8335, 0.9998, 0.5199], ["Ga", 0.6653, 0.1674, 0.5201], ["Ga", 0.8341, 0.5011, 0.5203], ["Ga", 0.0005, 0.8349, 0.5194], ["Ga", 0.0008, 0.3339, 0.5199], ["N", 0.0, 0.5, 0.5065], ["N", 0.1667, 0.8333, 0.5065], ["N", 0.0, 0.0, 0.5065], ["N", 0.1667, 0.3333, 0.5065], ["N", 0.3333, 0.6667, 0.5065], ["N", 0.3333, 0.1667, 0.5065], ["N", 0.5, 0.5, 0.5065], ["N", 0.6667, 0.8333, 0.5065], ["N", 0.5, 0.0, 0.5065], ["N", 0.6667, 0.3333, 0.5065], ["N", 0.8333, 0.6667, 0.5065], ["N", 0.8333, 0.1667, 0.5065], ["Ga", 0.0, 0.5, 0.4666], ["Ga", 0.1667, 0.8333, 0.4666], ["Ga", 0.0, 0.0, 0.4666], ["Ga", 0.1667, 0.3333, 0.4666], ["Ga", 0.3333, 0.6667, 0.4666], ["Ga", 0.3333, 0.1667, 0.4666], ["Ga", 0.5, 0.5, 0.4666], ["Ga", 0.6667, 0.8333, 0.4666], ["Ga", 0.5, 0.0, 0.4666], ["Ga", 0.6667, 0.3333, 0.4666], ["Ga", 0.8333, 0.6667, 0.4666], ["Ga", 0.8333, 0.1667, 0.4666], ["N", 0.1667, 0.6667, 0.4535], ["N", 0.3333, 1.0, 0.4535], ["N", 0.1667, 0.1667, 0.4535], ["N", 0.3333, 0.5, 0.4535], ["N", 0.5, 0.8333, 0.4535], ["N", 0.5, 0.3333, 0.4535], ["N", 0.6667, 0.6667, 0.4535], ["N", 0.8333, 1.0, 0.4535], ["N", 0.6667, 0.1667, 0.4535], ["N", 0.8333, 0.5, 0.4535], ["N", 0.0, 0.8333, 0.4535], ["N", 1.0, 0.3333, 0.4535], ["Ga", 0.1667, 0.6667, 0.4136], ["Ga", 0.3333, 1.0, 0.4136], ["Ga", 0.1667, 0.1667, 0.4136], ["Ga", 0.3333, 0.5, 0.4136], ["Ga", 0.5, 0.8333, 0.4136], ["Ga", 0.5, 0.3333, 0.4136], ["Ga", 0.6667, 0.6667, 0.4136], ["Ga", 0.8333, 1.0, 0.4136], ["Ga", 0.6667, 0.1667, 0.4136], ["Ga", 0.8333, 0.5, 0.4136], ["Ga", 0.0, 0.8333, 0.4136], ["Ga", 1.0, 0.3333, 0.4136], ["N", 0.0, 0.5, 0.4005], ["N", 0.1667, 0.8333, 0.4005], ["N", 0.0, 0.0, 0.4005], ["N", 0.1667, 0.3333, 0.4005], ["N", 0.3333, 0.6667, 0.4005], ["N", 0.3333, 0.1667, 0.4005], ["N", 0.5, 0.5, 0.4005], ["N", 0.6667, 0.8333, 0.4005], ["N", 0.5, 0.0, 0.4005], ["N", 0.6667, 0.3333, 0.4005], ["N", 0.8333, 0.6667, 0.4005], ["N", 0.8333, 0.1667, 0.4005], ["Ga", 0.0, 0.5, 0.3606], ["Ga", 0.1667, 0.8333, 0.3606], ["Ga", 0.0, 0.0, 0.3606], ["Ga", 0.1667, 0.3333, 0.3606], ["Ga", 0.3333, 0.6667, 0.3606], ["Ga", 0.3333, 0.1667, 0.3606], ["Ga", 0.5, 0.5, 0.3606], ["Ga", 0.6667, 0.8333, 0.3606], ["Ga", 0.5, 0.0, 0.3606], ["Ga", 0.6667, 0.3333, 0.3606], ["Ga", 0.8333, 0.6667, 0.3606], ["Ga", 0.8333, 0.1667, 0.3606], ["N", 0.1667, 0.6667, 0.3475], ["N", 0.3333, 1.0, 0.3475], ["N", 0.1667, 0.1667, 0.3475], ["N", 0.3333, 0.5, 0.3475], ["N", 0.5, 0.8333, 0.3475], ["N", 0.5, 0.3333, 0.3475], ["N", 0.6667, 0.6667, 0.3475], ["N", 0.8333, 1.0, 0.3475], ["N", 0.6667, 0.1667, 0.3475], ["N", 0.8333, 0.5, 0.3475], ["N", 0.0, 0.8333, 0.3475], ["N", 1.0, 0.3333, 0.3475], ["H", 0.3333, 1.0, 0.3267], ["H", 0.1667, 0.1667, 0.3267], ["H", 0.3333, 0.5, 0.3267], ["H", 0.5, 0.8333, 0.3267], ["H", 0.6667, 0.6667, 0.3267], ["H", 0.6667, 0.1667, 0.3267], ["H", 0.8333, 0.5, 0.3267], ["H", 0.0, 0.8333, 0.3267], ["H", 1.0, 0.3333, 0.3267], ["Ga", 0.0011, 0.4996, 0.9955], ["Ga", 0.1622, 0.8324, 0.0016], ["Ga", 0.0001, 0.0003, 0.0022], ["Ga", 0.168, 0.3317, 0.0008], ["Ga", 0.3324, 0.6699, 0.003], ["Ga", 0.3316, 0.1581, 0.9964], ["Ga", 0.4984, 0.4998, 0.0013], ["Ga", 0.6679, 0.8311, 0.9999], ["Ga", 0.503, 0.0001, 0.9992], ["Ga", 0.6672, 0.3293, 0.9974], ["Ga", 0.8333, 0.6658, 0.0014], ["Ga", 0.8335, 0.1646, 0.9995], ["N", 0.1614, 0.6637, 0.0129], ["N", 0.335, 0.9951, 0.0127], ["N", 0.1699, 0.1668, 0.013], ["N", 0.3321, 0.5004, 0.0145], ["N", 0.5023, 0.8339, 0.0135], ["N", 0.5004, 0.3314, 0.0112], ["N", 0.6656, 0.6651, 0.0133], ["N", 0.8323, 0.9986, 0.0138], ["N", 0.6672, 0.1658, 0.0128], ["N", 0.8342, 0.4969, 0.0113], ["N", 0.998, 0.8325, 0.0152], ["N", 0.9996, 0.3333, 0.0114], ["Ga", 0.1647, 0.6655, 0.0528], ["Ga", 0.3341, 0.9999, 0.0525], ["Ga", 0.1681, 0.167, 0.0527], ["Ga", 0.3332, 0.4997, 0.0536], ["Ga", 0.501, 0.8343, 0.0531], ["Ga", 0.5002, 0.3322, 0.0518], ["Ga", 0.6666, 0.6669, 0.0531], ["Ga", 0.8331, 1.0, 0.0532], ["Ga", 0.6666, 0.1666, 0.0525], ["Ga", 0.8337, 0.4987, 0.0518], ["Ga", 0.9998, 0.8333, 0.0539], ["Ga", 0.9998, 0.3338, 0.052], ["N", 0.0, 0.5, 0.0661], ["N", 0.1667, 0.8333, 0.0661], ["N", 0.0, 0.0, 0.0661], ["N", 0.1667, 0.3333, 0.0661], ["N", 0.3333, 0.6667, 0.0661], ["N", 0.3333, 0.1667, 0.0661], ["N", 0.5, 0.5, 0.0661], ["N", 0.6667, 0.8333, 0.0661], ["N", 0.5, 0.0, 0.0661], ["N", 0.6667, 0.3333, 0.0661], ["N", 0.8333, 0.6667, 0.0661], ["N", 0.8333, 0.1667, 0.0661], ["Ga", 0.0, 0.5, 0.106], ["Ga", 0.1667, 0.8333, 0.106], ["Ga", 0.0, 0.0, 0.106], ["Ga", 0.1667, 0.3333, 0.106], ["Ga", 0.3333, 0.6667, 0.106], ["Ga", 0.3333, 0.1667, 0.106], ["Ga", 0.5, 0.5, 0.106], ["Ga", 0.6667, 0.8333, 0.106], ["Ga", 0.5, 0.0, 0.106], ["Ga", 0.6667, 0.3333, 0.106], ["Ga", 0.8333, 0.6667, 0.106], ["Ga", 0.8333, 0.1667, 0.106], ["N", 0.1667, 0.6667, 0.1191], ["N", 0.3333, 1.0, 0.1191], ["N", 0.1667, 0.1667, 0.1191], ["N", 0.3333, 0.5, 0.1191], ["N", 0.5, 0.8333, 0.1191], ["N", 0.5, 0.3333, 0.1191], ["N", 0.6667, 0.6667, 0.1191], ["N", 0.8333, 1.0, 0.1191], ["N", 0.6667, 0.1667, 0.1191], ["N", 0.8333, 0.5, 0.1191], ["N", 0.0, 0.8333, 0.1191], ["N", 1.0, 0.3333, 0.1191], ["Ga", 0.1667, 0.6667, 0.159], ["Ga", 0.3333, 1.0, 0.159], ["Ga", 0.1667, 0.1667, 0.159], ["Ga", 0.3333, 0.5, 0.159], ["Ga", 0.5, 0.8333, 0.159], ["Ga", 0.5, 0.3333, 0.159], ["Ga", 0.6667, 0.6667, 0.159], ["Ga", 0.8333, 1.0, 0.159], ["Ga", 0.6667, 0.1667, 0.159], ["Ga", 0.8333, 0.5, 0.159], ["Ga", 0.0, 0.8333, 0.159], ["Ga", 1.0, 0.3333, 0.159], ["N", 0.0, 0.5, 0.1721], ["N", 0.1667, 0.8333, 0.1721], ["N", 0.0, 0.0, 0.1721], ["N", 0.1667, 0.3333, 0.1721], ["N", 0.3333, 0.6667, 0.1721], ["N", 0.3333, 0.1667, 0.1721], ["N", 0.5, 0.5, 0.1721], ["N", 0.6667, 0.8333, 0.1721], ["N", 0.5, 0.0, 0.1721], ["N", 0.6667, 0.3333, 0.1721], ["N", 0.8333, 0.6667, 0.1721], ["N", 0.8333, 0.1667, 0.1721], ["Ga", 0.0, 0.5, 0.212], ["Ga", 0.1667, 0.8333, 0.212], ["Ga", 0.0, 0.0, 0.212], ["Ga", 0.1667, 0.3333, 0.212], ["Ga", 0.3333, 0.6667, 0.212], ["Ga", 0.3333, 0.1667, 0.212], ["Ga", 0.5, 0.5, 0.212], ["Ga", 0.6667, 0.8333, 0.212], ["Ga", 0.5, 0.0, 0.212], ["Ga", 0.6667, 0.3333, 0.212], ["Ga", 0.8333, 0.6667, 0.212], ["Ga", 0.8333, 0.1667, 0.212], ["N", 0.1667, 0.6667, 0.2251], ["N", 0.3333, 1.0, 0.2251], ["N", 0.1667, 0.1667, 0.2251], ["N", 0.3333, 0.5, 0.2251], ["N", 0.5, 0.8333, 0.2251], ["N", 0.5, 0.3333, 0.2251], ["N", 0.6667, 0.6667, 0.2251], ["N", 0.8333, 1.0, 0.2251], ["N", 0.6667, 0.1667, 0.2251], ["N", 0.8333, 0.5, 0.2251], ["N", 0.0, 0.8333, 0.2251], ["N", 1.0, 0.3333, 0.2251], ["H", 0.3333, 1.0, 0.2459], ["H", 0.1667, 0.1667, 0.2459], ["H", 0.3333, 0.5, 0.2459], ["H", 0.5, 0.8333, 0.2459], ["H", 0.6667, 0.6667, 0.2459], ["H", 0.6667, 0.1667, 0.2459], ["H", 0.8333, 0.5, 0.2459], ["H", 0.0, 0.8333, 0.2459], ["H", 1.0, 0.3333, 0.2459], ["Sr", 0.466, 0.1737, 0.7299], ["O", 0.2147, 0.0238, 0.7406], ["Sr", 0.9741, 0.8019, 0.8762], ["O", 0.2681, 0.6425, 0.7954], ["O", 0.0314, 0.0597, 0.6109], ["O", 0.2155, 0.1522, 0.6561], ["Sr", 0.3416, 0.7407, 0.7186], ["Sr", 0.7256, 0.8765, 0.826], ["O", 0.6535, 0.0447, 0.7321], ["O", 0.1499, 0.8454, 0.8381], ["O", 0.7017, 0.0037, 0.9183], ["O", 0.8082, 0.1657, 0.609], ["O", 0.508, 0.2256, 0.7825], ["O", 0.1224, 0.8203, 0.9645], ["O", 0.635, 0.4494, 0.9246], ["Si", 0.2199, 0.4456, 0.8989], ["O", 0.2084, 0.296, 0.8928], ["O", 0.4953, 0.6964, 0.8416], ["Sr", 0.1512, 0.22, 0.744], ["O", 0.3807, 0.9554, 0.889], ["O", 0.477, 0.5273, 0.964], ["Si", 0.1522, 0.876, 0.7563], ["O", 0.0258, 0.7357, 0.7434], ["O", 0.1155, 0.905, 0.7877], ["O", 0.5864, 0.2032, 0.9094], ["O", 0.2884, 0.2445, 0.8418], ["O", 0.9686, 0.2561, 0.6492], ["Si", 0.4779, 0.8119, 0.6223], ["Sr", 0.6737, 0.6736, 0.927], ["Sr", 0.3917, 0.308, 0.9316], ["O", 0.8966, 0.7995, 0.8227], ["Si", 0.6152, 0.7643, 0.7635], ["O", 0.9228, 0.1823, 0.7472], ["O", 0.3476, 0.3028, 0.7025], ["Sr", 0.7805, 0.2708, 0.8684], ["Si", 0.7664, 0.0852, 0.7569], ["O", 0.5148, 0.7804, 0.8919], ["O", 0.3161, 0.4252, 0.6599], ["Si", 0.1498, 0.0509, 0.6293], ["O", 0.204, 0.3637, 0.9633], ["O", 0.5321, 0.9857, 0.9613], ["O", 0.6175, 0.6795, 0.7901], ["Si", 0.2281, 0.1862, 0.8715], ["Sr", 0.4227, 0.4705, 0.8192], ["O", 0.7372, 0.9331, 0.7701], ["O", 0.9711, 0.4446, 0.61], ["O", 0.7965, 0.0934, 0.6853], ["O", 0.9573, 0.3797, 0.6951], ["O", 0.3805, 0.8251, 0.5982], ["O", 0.6147, 0.8159, 0.6076], ["O", 0.0874, 0.2303, 0.6913], ["Si", 0.6875, 0.3423, 0.9295], ["O", 0.9605, 0.4542, 0.8409], ["O", 0.2884, 0.0912, 0.6107], ["O", 0.1986, 0.3968, 0.6104], ["O", 0.4305, 0.905, 0.8079], ["Sr", 0.794, 0.6288, 0.7693], ["O", 0.0019, 0.9815, 0.9651], ["Si", 0.6756, 0.9192, 0.8891], ["O", 0.8811, 0.6058, 0.6437], ["Sr", 0.9801, 0.0758, 0.9204], ["Sr", 0.3636, 0.0852, 0.8195], ["O", 0.9737, 0.8477, 0.9221], ["O", 0.6388, 0.6913, 0.7372], ["Sr", 0.5053, 0.1455, 0.6479], ["O", 0.8449, 0.6988, 0.9645], ["O", 0.0905, 0.653, 0.9105], ["Si", 0.369, 0.8008, 0.7834], ["O", 0.989, 0.644, 0.8018], ["Sr", 0.8005, 0.9786, 0.6382], ["O", 0.7176, 0.1662, 0.7786], ["O", 0.0125, 0.499, 0.9579], ["O", 0.5406, 0.9471, 0.6409], ["O", 0.0801, 0.735, 0.6049], ["O", 0.8421, 0.4023, 0.9148], ["O", 0.625, 0.4335, 0.6633], ["O", 0.5643, 0.8404, 0.6946], ["O", 0.0669, 0.4055, 0.9095], ["O", 0.3339, 0.1304, 0.9609], ["O", 0.7116, 0.3773, 0.7501], ["Si", 0.7383, 0.4521, 0.6409], ["O", 0.0193, 0.4369, 0.7868], ["Si", 0.9484, 0.2462, 0.6826], ["Sr", 0.9524, 0.4581, 0.737], ["O", 0.5337, 0.5449, 0.8804], ["Si", 0.941, 0.4818, 0.8105], ["Si", 0.0369, 0.8013, 0.8143], ["O", 0.2921, 0.5531, 0.8735], ["Si", 0.9901, 0.8351, 0.9541], ["O", 0.3228, 0.6567, 0.9648], ["Si", 0.3383, 0.4889, 0.628], ["Si", 0.8888, 0.3069, 0.6277], ["Si", 0.2422, 0.2768, 0.6775], ["Si", 0.4645, 0.1218, 0.8854], ["O", 0.8504, 0.7549, 0.607], ["O", 0.2413, 0.3901, 0.7841], ["O", 0.5363, 0.1742, 0.856], ["O", 0.3481, 0.173, 0.8897], ["Si", 0.0072, 0.5041, 0.9251], ["O", 0.4722, 0.7777, 0.7617], ["O", 0.8197, 0.1278, 0.9623], ["Sr", 0.305, 0.8492, 0.9339], ["O", 0.3808, 0.6532, 0.6351], ["O", 0.7745, 0.3235, 0.6466], ["O", 0.1964, 0.5281, 0.745], ["Sr", 0.5534, 0.5672, 0.691], ["Si", 0.6768, 0.9935, 0.9517], ["Si", 0.6333, 0.0068, 0.6991], ["O", 0.0615, 0.8913, 0.6424], ["O", 0.0799, 0.0492, 0.8747], ["Si", 0.3293, 0.5203, 0.9559], ["O", 0.7018, 0.0207, 0.8638], ["O", 0.7798, 0.8575, 0.8877], ["Si", 0.1857, 0.4954, 0.7776], ["O", 0.6704, 0.849, 0.9617], ["O", 0.6849, 0.3038, 0.961], ["O", 0.6682, 0.4005, 0.6104], ["O", 0.4686, 0.4934, 0.6123], ["O", 0.5286, 0.0669, 0.692], ["Si", 0.6726, 0.2879, 0.7787], ["Sr", 0.3162, 0.7787, 0.8532], ["Si", 0.4725, 0.6403, 0.8726], ["O", 0.7717, 0.4028, 0.8019], ["O", 0.3371, 0.5212, 0.9226], ["O", 0.2898, 0.8473, 0.7598], ["Si", 0.9697, 0.7446, 0.6248]]}, "structure_after_r2scan": {"lattice_angstrom": [[9.567, 5.524, 0.0], [-9.567, 5.524, 0.0], [0.0, 0.0, 49.005]], "sites_fractional": [["Ga", 0.0002, 0.4995, 0.5742], ["Ga", 0.159, 0.8234, 0.5724], ["Ga", 0.0044, 0.0078, 0.5731], ["Ga", 0.1714, 0.3436, 0.574], ["Ga", 0.3379, 0.6814, 0.5688], ["Ga", 0.3277, 0.1579, 0.5736], ["Ga", 0.4974, 0.4996, 0.5747], ["Ga", 0.6634, 0.828, 0.5708], ["Ga", 0.4895, 0.9841, 0.5697], ["Ga", 0.6679, 0.3438, 0.5749], ["Ga", 0.8356, 0.6772, 0.5725], ["Ga", 0.8296, 0.1671, 0.5715], ["N", 0.1633, 0.6614, 0.5583], ["N", 0.3271, 0.9927, 0.5594], ["N", 0.171, 0.1749, 0.5603], ["N", 0.3371, 0.5096, 0.5598], ["N", 0.5085, 0.8356, 0.5549], ["N", 0.4947, 0.3298, 0.5614], ["N", 0.6636, 0.6617, 0.5595], ["N", 0.8331, 0.9994, 0.5606], ["N", 0.6577, 0.1663, 0.5614], ["N", 0.836, 0.5064, 0.5607], ["N", 0.0031, 0.8424, 0.5587], ["N", 0.9998, 0.3318, 0.5595], ["Ga", 0.1652, 0.6653, 0.519], ["Ga", 0.3317, 0.9991, 0.5194], ["Ga", 0.1674, 0.1683, 0.5202], ["Ga", 0.3342, 0.5009, 0.5199], ["Ga", 0.5013, 0.8335, 0.5169], ["Ga", 0.4992, 0.3329, 0.5207], ["Ga", 0.6658, 0.6651, 0.5197], ["Ga", 0.8337, 0.9998, 0.5199], ["Ga", 0.6652, 0.1673, 0.5202], ["Ga", 0.8342, 0.5012, 0.5204], ["Ga", 0.0005, 0.8348, 0.5195], ["Ga", 0.0012, 0.3339, 0.52], ["N", 0.0, 0.5, 0.5065], ["N", 0.1667, 0.8333, 0.5065], ["N", 0.0, 0.0, 0.5065], ["N", 0.1667, 0.3333, 0.5065], ["N", 0.3333, 0.6667, 0.5065], ["N", 0.3333, 0.1667, 0.5065], ["N", 0.5, 0.5, 0.5065], ["N", 0.6667, 0.8333, 0.5065], ["N", 0.5, 0.0, 0.5065], ["N", 0.6667, 0.3333, 0.5065], ["N", 0.8333, 0.6667, 0.5065], ["N", 0.8333, 0.1667, 0.5065], ["Ga", 0.0, 0.5, 0.4666], ["Ga", 0.1667, 0.8333, 0.4666], ["Ga", 0.0, 0.0, 0.4666], ["Ga", 0.1667, 0.3333, 0.4666], ["Ga", 0.3333, 0.6667, 0.4666], ["Ga", 0.3333, 0.1667, 0.4666], ["Ga", 0.5, 0.5, 0.4666], ["Ga", 0.6667, 0.8333, 0.4666], ["Ga", 0.5, 0.0, 0.4666], ["Ga", 0.6667, 0.3333, 0.4666], ["Ga", 0.8333, 0.6667, 0.4666], ["Ga", 0.8333, 0.1667, 0.4666], ["N", 0.1667, 0.6667, 0.4535], ["N", 0.3333, 1.0, 0.4535], ["N", 0.1667, 0.1667, 0.4535], ["N", 0.3333, 0.5, 0.4535], ["N", 0.5, 0.8333, 0.4535], ["N", 0.5, 0.3333, 0.4535], ["N", 0.6667, 0.6667, 0.4535], ["N", 0.8333, 1.0, 0.4535], ["N", 0.6667, 0.1667, 0.4535], ["N", 0.8333, 0.5, 0.4535], ["N", 0.0, 0.8333, 0.4535], ["N", 1.0, 0.3333, 0.4535], ["Ga", 0.1667, 0.6667, 0.4136], ["Ga", 0.3333, 1.0, 0.4136], ["Ga", 0.1667, 0.1667, 0.4136], ["Ga", 0.3333, 0.5, 0.4136], ["Ga", 0.5, 0.8333, 0.4136], ["Ga", 0.5, 0.3333, 0.4136], ["Ga", 0.6667, 0.6667, 0.4136], ["Ga", 0.8333, 1.0, 0.4136], ["Ga", 0.6667, 0.1667, 0.4136], ["Ga", 0.8333, 0.5, 0.4136], ["Ga", 0.0, 0.8333, 0.4136], ["Ga", 1.0, 0.3333, 0.4136], ["N", 0.0, 0.5, 0.4005], ["N", 0.1667, 0.8333, 0.4005], ["N", 0.0, 0.0, 0.4005], ["N", 0.1667, 0.3333, 0.4005], ["N", 0.3333, 0.6667, 0.4005], ["N", 0.3333, 0.1667, 0.4005], ["N", 0.5, 0.5, 0.4005], ["N", 0.6667, 0.8333, 0.4005], ["N", 0.5, 0.0, 0.4005], ["N", 0.6667, 0.3333, 0.4005], ["N", 0.8333, 0.6667, 0.4005], ["N", 0.8333, 0.1667, 0.4005], ["Ga", 0.0, 0.5, 0.3606], ["Ga", 0.1667, 0.8333, 0.3606], ["Ga", 0.0, 0.0, 0.3606], ["Ga", 0.1667, 0.3333, 0.3606], ["Ga", 0.3333, 0.6667, 0.3606], ["Ga", 0.3333, 0.1667, 0.3606], ["Ga", 0.5, 0.5, 0.3606], ["Ga", 0.6667, 0.8333, 0.3606], ["Ga", 0.5, 0.0, 0.3606], ["Ga", 0.6667, 0.3333, 0.3606], ["Ga", 0.8333, 0.6667, 0.3606], ["Ga", 0.8333, 0.1667, 0.3606], ["N", 0.1667, 0.6667, 0.3475], ["N", 0.3333, 1.0, 0.3475], ["N", 0.1667, 0.1667, 0.3475], ["N", 0.3333, 0.5, 0.3475], ["N", 0.5, 0.8333, 0.3475], ["N", 0.5, 0.3333, 0.3475], ["N", 0.6667, 0.6667, 0.3475], ["N", 0.8333, 1.0, 0.3475], ["N", 0.6667, 0.1667, 0.3475], ["N", 0.8333, 0.5, 0.3475], ["N", 0.0, 0.8333, 0.3475], ["N", 1.0, 0.3333, 0.3475], ["H", 0.3333, 1.0, 0.3267], ["H", 0.1667, 0.1667, 0.3267], ["H", 0.3333, 0.5, 0.3267], ["H", 0.5, 0.8333, 0.3267], ["H", 0.6667, 0.6667, 0.3267], ["H", 0.6667, 0.1667, 0.3267], ["H", 0.8333, 0.5, 0.3267], ["H", 0.0, 0.8333, 0.3267], ["H", 1.0, 0.3333, 0.3267], ["Ga", 0.0002, 0.4985, 0.9958], ["Ga", 0.1654, 0.8353, 0.0014], ["Ga", 0.0008, 0.0006, 0.0046], ["Ga", 0.1665, 0.3307, 0.0018], ["Ga", 0.3324, 0.6682, 0.0035], ["Ga", 0.3314, 0.1657, 0.9953], ["Ga", 0.498, 0.4987, 0.0004], ["Ga", 0.6683, 0.8314, 0.0005], ["Ga", 0.5048, 0.0002, 0.9988], ["Ga", 0.6661, 0.3281, 0.9977], ["Ga", 0.8368, 0.6683, 0.0006], ["Ga", 0.8333, 0.1644, 0.0006], ["N", 0.1616, 0.6646, 0.0126], ["N", 0.338, 0.001, 0.0115], ["N", 0.1704, 0.1683, 0.014], ["N", 0.3328, 0.4996, 0.0146], ["N", 0.5021, 0.8336, 0.0135], ["N", 0.5018, 0.3328, 0.0113], ["N", 0.6669, 0.6646, 0.0126], ["N", 0.8314, 0.9983, 0.0146], ["N", 0.6673, 0.165, 0.0131], ["N", 0.8341, 0.4975, 0.0109], ["N", 0.0003, 0.832, 0.0155], ["N", 0.9989, 0.3338, 0.012], ["Ga", 0.1644, 0.6657, 0.0527], ["Ga", 0.3348, 0.0013, 0.0519], ["Ga", 0.1688, 0.1677, 0.0532], ["Ga", 0.3335, 0.4996, 0.0537], ["Ga", 0.5009, 0.8346, 0.0531], ["Ga", 0.5001, 0.3325, 0.0517], ["Ga", 0.6667, 0.6664, 0.0528], ["Ga", 0.8326, 1.0, 0.0537], ["Ga", 0.6663, 0.1665, 0.0527], ["Ga", 0.8335, 0.4989, 0.0517], ["Ga", 1.0, 0.8326, 0.0542], ["Ga", 0.9996, 0.334, 0.0524], ["N", 0.0, 0.5, 0.0661], ["N", 0.1667, 0.8333, 0.0661], ["N", 0.0, 0.0, 0.0661], ["N", 0.1667, 0.3333, 0.0661], ["N", 0.3333, 0.6667, 0.0661], ["N", 0.3333, 0.1667, 0.0661], ["N", 0.5, 0.5, 0.0661], ["N", 0.6667, 0.8333, 0.0661], ["N", 0.5, 0.0, 0.0661], ["N", 0.6667, 0.3333, 0.0661], ["N", 0.8333, 0.6667, 0.0661], ["N", 0.8333, 0.1667, 0.0661], ["Ga", 0.0, 0.5, 0.106], ["Ga", 0.1667, 0.8333, 0.106], ["Ga", 0.0, 0.0, 0.106], ["Ga", 0.1667, 0.3333, 0.106], ["Ga", 0.3333, 0.6667, 0.106], ["Ga", 0.3333, 0.1667, 0.106], ["Ga", 0.5, 0.5, 0.106], ["Ga", 0.6667, 0.8333, 0.106], ["Ga", 0.5, 0.0, 0.106], ["Ga", 0.6667, 0.3333, 0.106], ["Ga", 0.8333, 0.6667, 0.106], ["Ga", 0.8333, 0.1667, 0.106], ["N", 0.1667, 0.6667, 0.1191], ["N", 0.3333, 1.0, 0.1191], ["N", 0.1667, 0.1667, 0.1191], ["N", 0.3333, 0.5, 0.1191], ["N", 0.5, 0.8333, 0.1191], ["N", 0.5, 0.3333, 0.1191], ["N", 0.6667, 0.6667, 0.1191], ["N", 0.8333, 1.0, 0.1191], ["N", 0.6667, 0.1667, 0.1191], ["N", 0.8333, 0.5, 0.1191], ["N", 0.0, 0.8333, 0.1191], ["N", 1.0, 0.3333, 0.1191], ["Ga", 0.1667, 0.6667, 0.159], ["Ga", 0.3333, 1.0, 0.159], ["Ga", 0.1667, 0.1667, 0.159], ["Ga", 0.3333, 0.5, 0.159], ["Ga", 0.5, 0.8333, 0.159], ["Ga", 0.5, 0.3333, 0.159], ["Ga", 0.6667, 0.6667, 0.159], ["Ga", 0.8333, 1.0, 0.159], ["Ga", 0.6667, 0.1667, 0.159], ["Ga", 0.8333, 0.5, 0.159], ["Ga", 0.0, 0.8333, 0.159], ["Ga", 1.0, 0.3333, 0.159], ["N", 0.0, 0.5, 0.1721], ["N", 0.1667, 0.8333, 0.1721], ["N", 0.0, 0.0, 0.1721], ["N", 0.1667, 0.3333, 0.1721], ["N", 0.3333, 0.6667, 0.1721], ["N", 0.3333, 0.1667, 0.1721], ["N", 0.5, 0.5, 0.1721], ["N", 0.6667, 0.8333, 0.1721], ["N", 0.5, 0.0, 0.1721], ["N", 0.6667, 0.3333, 0.1721], ["N", 0.8333, 0.6667, 0.1721], ["N", 0.8333, 0.1667, 0.1721], ["Ga", 0.0, 0.5, 0.212], ["Ga", 0.1667, 0.8333, 0.212], ["Ga", 0.0, 0.0, 0.212], ["Ga", 0.1667, 0.3333, 0.212], ["Ga", 0.3333, 0.6667, 0.212], ["Ga", 0.3333, 0.1667, 0.212], ["Ga", 0.5, 0.5, 0.212], ["Ga", 0.6667, 0.8333, 0.212], ["Ga", 0.5, 0.0, 0.212], ["Ga", 0.6667, 0.3333, 0.212], ["Ga", 0.8333, 0.6667, 0.212], ["Ga", 0.8333, 0.1667, 0.212], ["N", 0.1667, 0.6667, 0.2251], ["N", 0.3333, 1.0, 0.2251], ["N", 0.1667, 0.1667, 0.2251], ["N", 0.3333, 0.5, 0.2251], ["N", 0.5, 0.8333, 0.2251], ["N", 0.5, 0.3333, 0.2251], ["N", 0.6667, 0.6667, 0.2251], ["N", 0.8333, 1.0, 0.2251], ["N", 0.6667, 0.1667, 0.2251], ["N", 0.8333, 0.5, 0.2251], ["N", 0.0, 0.8333, 0.2251], ["N", 1.0, 0.3333, 0.2251], ["H", 0.3333, 1.0, 0.2459], ["H", 0.1667, 0.1667, 0.2459], ["H", 0.3333, 0.5, 0.2459], ["H", 0.5, 0.8333, 0.2459], ["H", 0.6667, 0.6667, 0.2459], ["H", 0.6667, 0.1667, 0.2459], ["H", 0.8333, 0.5, 0.2459], ["H", 0.0, 0.8333, 0.2459], ["H", 1.0, 0.3333, 0.2459], ["Sr", 0.4793, 0.1687, 0.7289], ["O", 0.228, 0.0164, 0.7418], ["Sr", 0.0432, 0.837, 0.8794], ["O", 0.3023, 0.6352, 0.7916], ["O", 0.0336, 0.0548, 0.6111], ["O", 0.2228, 0.1483, 0.6558], ["Sr", 0.3592, 0.7456, 0.7145], ["Sr", 0.7772, 0.8729, 0.8326], ["O", 0.6682, 0.0512, 0.7312], ["O", 0.1924, 0.8562, 0.8391], ["O", 0.7202, 0.0052, 0.9187], ["O", 0.8103, 0.1641, 0.6089], ["O", 0.5301, 0.2324, 0.782], ["O", 0.1411, 0.8409, 0.9639], ["O", 0.6537, 0.4601, 0.9288], ["Si", 0.2128, 0.4489, 0.8965], ["O", 0.1989, 0.2996, 0.8885], ["O", 0.5241, 0.6985, 0.8453], ["Sr", 0.1581, 0.2047, 0.7413], ["O", 0.3536, 0.9489, 0.8934], ["O", 0.467, 0.5195, 0.9632], ["Si", 0.1671, 0.8668, 0.7566], ["O", 0.0332, 0.7292, 0.745], ["O", 0.1392, 0.8928, 0.7889], ["O", 0.565, 0.2078, 0.9093], ["O", 0.3109, 0.2745, 0.8387], ["O", 0.9777, 0.2532, 0.6481], ["Si", 0.4802, 0.8084, 0.6221], ["Sr", 0.6982, 0.6863, 0.927], ["Sr", 0.4097, 0.3338, 0.9247], ["O", 0.9249, 0.7746, 0.824], ["Si", 0.6449, 0.7778, 0.7634], ["O", 0.9404, 0.1928, 0.7438], ["O", 0.3549, 0.2963, 0.702], ["Sr", 0.7701, 0.2555, 0.868], ["Si", 0.7872, 0.0944, 0.7549], ["O", 0.5206, 0.7825, 0.8951], ["O", 0.3262, 0.4239, 0.6597], ["Si", 0.1534, 0.0466, 0.6291], ["O", 0.1866, 0.3577, 0.9638], ["O", 0.5347, 0.9817, 0.9607], ["O", 0.6458, 0.7032, 0.7919], ["Si", 0.2245, 0.198, 0.8656], ["Sr", 0.4276, 0.4972, 0.8147], ["O", 0.7664, 0.946, 0.7676], ["O", 0.9781, 0.4442, 0.61], ["O", 0.809, 0.0967, 0.6845], ["O", 0.972, 0.3844, 0.693], ["O", 0.384, 0.8266, 0.5985], ["O", 0.6175, 0.8146, 0.6074], ["O", 0.0976, 0.2295, 0.6903], ["Si", 0.6803, 0.3335, 0.9309], ["O", 0.9479, 0.3961, 0.8366], ["O", 0.2909, 0.0867, 0.6103], ["O", 0.2041, 0.3894, 0.6106], ["O", 0.4459, 0.9091, 0.8037], ["Sr", 0.8196, 0.6399, 0.7734], ["O", 0.0059, 0.9889, 0.9679], ["Si", 0.6848, 0.9144, 0.8899], ["O", 0.8854, 0.6023, 0.6442], ["Sr", 0.0141, 0.1321, 0.9313], ["Sr", 0.3643, 0.0956, 0.8158], ["O", 0.9933, 0.8846, 0.9227], ["O", 0.6693, 0.6926, 0.7392], ["Sr", 0.5126, 0.1402, 0.6474], ["O", 0.8649, 0.7105, 0.9638], ["O", 0.0651, 0.6447, 0.9119], ["Si", 0.3903, 0.798, 0.7802], ["O", 0.0395, 0.6359, 0.8061], ["Sr", 0.8028, 0.976, 0.638], ["O", 0.7406, 0.1755, 0.7771], ["O", 0.0046, 0.4896, 0.958], ["O", 0.5439, 0.9402, 0.6417], ["O", 0.082, 0.7331, 0.6049], ["O", 0.8297, 0.3772, 0.9157], ["O", 0.6324, 0.4256, 0.6644], ["O", 0.5896, 0.842, 0.6945], ["O", 0.0591, 0.4045, 0.908], ["O", 0.3248, 0.1719, 0.9595], ["O", 0.7185, 0.3707, 0.7458], ["Si", 0.7441, 0.4465, 0.6414], ["O", 0.0444, 0.4334, 0.7833], ["Si", 0.9612, 0.2485, 0.6815], ["Sr", 0.9654, 0.4643, 0.7346], ["O", 0.52, 0.5365, 0.8884], ["Si", 0.9626, 0.4658, 0.8081], ["Si", 0.073, 0.7901, 0.8164], ["O", 0.2979, 0.5681, 0.8736], ["Si", 0.0062, 0.8538, 0.954], ["O", 0.3175, 0.6487, 0.9657], ["Si", 0.3443, 0.4861, 0.6278], ["Si", 0.8963, 0.3055, 0.6275], ["Si", 0.2521, 0.2752, 0.6768], ["Si", 0.4418, 0.112, 0.8863], ["O", 0.8505, 0.7495, 0.6078], ["O", 0.2614, 0.386, 0.7772], ["O", 0.514, 0.1353, 0.8566], ["O", 0.3296, 0.169, 0.8861], ["Si", 0.9927, 0.493, 0.9252], ["O", 0.4998, 0.7853, 0.7587], ["O", 0.8231, 0.1268, 0.9632], ["Sr", 0.3006, 0.8158, 0.9337], ["O", 0.3814, 0.649, 0.6342], ["O", 0.7841, 0.3212, 0.6472], ["O", 0.2144, 0.5369, 0.7406], ["Sr", 0.5728, 0.5566, 0.6952], ["Si", 0.6817, 0.9916, 0.9517], ["Si", 0.6485, 0.0071, 0.6986], ["O", 0.0654, 0.8877, 0.6427], ["O", 0.0787, 0.059, 0.8621], ["Si", 0.3181, 0.5102, 0.9559], ["O", 0.691, 0.0078, 0.8643], ["O", 0.7792, 0.8445, 0.8849], ["Si", 0.2072, 0.4941, 0.7723], ["O", 0.6744, 0.8479, 0.9623], ["O", 0.6733, 0.2844, 0.9618], ["O", 0.6706, 0.3909, 0.6113], ["O", 0.4758, 0.494, 0.612], ["O", 0.5341, 0.0553, 0.6913], ["Si", 0.6921, 0.294, 0.7754], ["Sr", 0.4116, 0.8553, 0.8518], ["Si", 0.4763, 0.6392, 0.8758], ["O", 0.8033, 0.4214, 0.7958], ["O", 0.3158, 0.5126, 0.9228], ["O", 0.3013, 0.8338, 0.7571], ["Si", 0.9716, 0.7408, 0.6251]]}, "definitions": "The barrier for holes is the channel's valence edge less the insulator's, and that for electrons is the insulator's conduction edge less the channel's. By our own rule, the glass's valence edge passes over one filled level for every 20 anions, which in oxides usually puts it 0.2 to 0.7 eV under the highest, and with nitrogen can put it further. Its conduction edge passes over up to as many empty levels that are spread over fewer than ten atoms.", "run_times": ["r²SCAN and HSE06 on the channel's crystal (4 atoms): 11 s on 16 vCPUs (Intel Xeon).", "melt, quench and vibrations of the glass with PET-MAD, 6 runs (112 atoms): 1,061 to 1,990 s each on 4 vCPUs (AMD EPYC, Intel Xeon).", "r²SCAN relaxation of the glass in the DFT code, 6 runs (112 atoms): 178 to 519 s each on 16 vCPUs (AMD EPYC, Intel Xeon).", "levels of the glass in the DFT code, once with HSE06 and twice with dielectric-dependent PBE0, 6 runs (112 atoms): 252 to 807 s each on 16 vCPUs (AMD EPYC).", "melt and quench of the insulator on the channel with PET-MAD, 10 runs (294 atoms): 1,393 to 2,003 s each on 16 vCPUs (AMD EPYC).", "r²SCAN relaxation of the stack in the DFT code, 10 runs (384 atoms): 543 to 762 s each on 16 vCPUs (AMD EPYC, Intel Xeon)."]}